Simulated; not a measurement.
{"formula": "Sc2CuGe2", "space_group": "C2/m", "property": "plasma frequency and Fermi velocity", "method": {"name": "r²SCAN", "program": "The DFT code and BoltzTraP2 26.3.1", "known_error": "In our tests on 28 metals, its plasma frequencies missed the measured ones by 13% in the median and were mostly too high, most of all in the magnets Fe and FeSn, at 1.7 and 2.6 times the measured."}, "notes": ["BoltzTraP2 interpolated the bands from 326 irreducible k-points. The sums over the Fermi surface are at 300 K, without spin–orbit coupling. The plasma frequency is Drude's, unscreened. All electrons are taken to have one mean free path λ, which isn't calculated. Correlations that make electrons heavier are left out.", "These are the figures of the magnetic order that is given, and can change much with that order."], "caution": "The crystal's structure or ground state is in some doubt; see the notes after the results.", "structure": {"cell": {"a": 10.052, "b": 4.05, "c": 9.656, "beta": 117.77}, "sites": [["Sc", "4i", 0.0029, 0, 0.3258], ["Sc", "4i", 0.1841, 0, 0.1009], ["Cu", "4i", 0.2828, 0, 0.647], ["Ge", "4i", 0.3564, 0, 0.4273], ["Ge", "4i", 0.4714, 0, 0.1165]], "relaxed_in": "r²SCAN", "starting_structure": "a calculated one from the Alexandria database"}, "values": {"plasma_frequency_eV": 2.69, "rms_fermi_velocity_1e5_m_per_s": 3.36, "resistivity_times_mean_free_path_1e-16_ohm_m2": 25.3, "lowest_plasma_frequency_eV": 2.22, "highest_plasma_frequency_eV": 3.15, "resistivity_times_mean_free_path_along_best_axis_1e-16_ohm_m2": 19.2, "resistivity_times_mean_free_path_along_worst_axis_1e-16_ohm_m2": 34.8, "spin_polarisation_of_current_percent": 19}, "ground_state": {"method": "r²SCAN", "program": "dft", "energy_above_hull_meV_per_atom": 49, "magnetic_order": "ferromagnetic", "kind_of_order_is_decided_in_this_method": false}, "notes_on_the_results": {"notes": ["The plasma frequency is 3.15 eV at 8° from [10−1], 2.62 at 10° from [101] and 2.22 along b, with a root mean square of 2.69.", "The resistivity times λ is 19.2 × 10⁻¹⁶ Ω m² at 7° from [10−1], 26.5 at 10° from [101] and 34.8 along b, with a harmonic mean of 25.3.", "The mean plasma frequency is 2.07 eV for the majority spin and 1.72 eV for the minority spin, which add in squares. In these sums the two spins have 0.18 and 0.25 states per eV and atom, with root-mean-square velocities of 3.98 and 2.81 × 10⁵ m/s. With one relaxation time, the current's spin polarisation is 19%, in favour of the majority spin.", "The remaining notes are on the crystal's structure and ground state.", "The magnetic order is undecided, since a rougher run with opposed spins, which are slight within the atomic spheres, ended near or below parallel spins and wasn't followed up. DFT often gives a metal weak moments that the real one lacks, so this one's may not be real."]}, "run_times": {"this_property": ["r²SCAN single point with band energies, 3 runs (10 atoms, 540 k-points, spin-polarised): from 31 s (bands at 134 k-points) to 59 s (bands at 320 k-points) on 16 vCPUs (AMD EPYC), summing to 2.4 min.", "BoltzTraP2, band interpolation and Boltzmann transport, 2 runs (10 atoms, 11 bands): 4 s (134 irreducible k-points) and 5 s (326 irreducible k-points) on 4 vCPUs (AMD EPYC).", "Together these used 39 vCPU-minutes."]}}